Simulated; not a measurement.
{"formula": "YAlSe3", "space_group": "Pm", "property": "relaxed structure and formation energy", "method": {"name": "r²SCAN+rVV10", "program": "dft", "known_error": "On compounds with a large volume per atom in our tests, it missed measured formation enthalpies by 0.06 eV per atom and volumes by 1.7% on average. Its competing phases and elements may have used one too. Put on one zero, their energies agreed within 0.13 meV per atom in nine of ten, but about one magnetic run in fifty ended in another state."}, "notes": ["The hull is built from a list of measured and predicted phases of these elements, in the same method. Most of those were relaxed by a learned potential and then loosely by DFT, which in a few left the potential's cell as it was.", "In our tests the cohesive energies of 22 transition metals missed by 0.4 eV per atom on average, and a compound carries its elements' errors in proportion.", "A label such as Y1 counts that element's sites, in the structure's order.", "The formation energy is relative to hcp Y (ferromagnetic in r²SCAN+rVV10, unlike the real metal; the moments lower that metal by about 40 meV per Y atom), fcc Al and trigonal Se.", "Our list of phases has no other structure of this formula, so none was compared.", "The gap in r²SCAN+rVV10 is typically 20 to 30% too narrow, by our tests."], "structure": {"cell": {"a": 7.256, "b": 3.887, "c": 10.224, "beta": 105.87}, "sites": [["Y", "1a", 0, 0, 0], ["Y", "1a", 0.0009, 0, 0.3758], ["Al", "1b", 0.2121, 0.5, 0.6527], ["Al", "1b", 0.5685, 0.5, 0.0159], ["Se", "1a", 0.3619, 0, 0.5849], ["Se", "1a", 0.6326, 0, 0.1611], ["Se", "1b", 0.127, 0.5, 0.2147], ["Se", "1b", 0.2325, 0.5, 0.8936], ["Se", "1b", 0.7407, 0.5, 0.8547], ["Se", "1b", 0.8812, 0.5, 0.5307]], "relaxed_in": "r²SCAN+rVV10", "before_relaxation": {"source": "a calculated one from the Alexandria database", "space_group": "Pm", "cell": {"a": 7.414, "b": 3.922, "c": 10.389, "beta": 106.38}, "sites": [["Y", "1a", 0, 0, 0], ["Y", "1a", 0.0096, 0, 0.3732], ["Al", "1b", 0.207, 0.5, 0.6523], ["Al", "1b", 0.573, 0.5, 0.007], ["Se", "1a", 0.3587, 0, 0.5879], ["Se", "1a", 0.6489, 0, 0.1515], ["Se", "1b", 0.131, 0.5, 0.2129], ["Se", "1b", 0.234, 0.5, 0.8939], ["Se", "1b", 0.747, 0.5, 0.85], ["Se", "1b", 0.8832, 0.5, 0.5223]]}}, "values": {"formation_energy_eV_per_atom": -1.569, "energy_above_hull_meV_per_atom": 25, "cohesive_energy_eV_per_atom": 4.81, "band_gap_eV": 2.0, "gap_is_direct": false, "least_direct_gap_eV": 2.05, "density_g_per_cm3": 4.22, "volume_Å3_per_atom": 27.74, "magnetic_order": "none", "dimensions_of_bonding": 3, "is_polar": true, "nearest_neighbours_Å": {"Al–Se": 2.32, "Y–Se": 2.79}, "neighbours": {"Y1": "7 Se (6 at 2.83 to 2.97 and 1 at 3.50 Å)", "Y2": "6 Se at 2.79 to 2.96 Å [YSe₆ octahedron, angles 86 to 94°]", "Al1 and Al2": "4 Se at 2.32 to 2.43 Å [AlSe₄ tetrahedron]", "Se1": "2 Al at 2.42 Å (107° apart) and 1 Y at 2.89 Å", "Se2": "2 Al at 2.41 Å (107° apart) and 2 Y at 2.96 and 3.50 Å", "Se3": "4 Y (2 at 2.86 and 2 at 2.89 Å)", "Se4": "2 Al at 2.42 and 2.43 Å (107° apart) and 2 Y at 2.97 Å", "Se5 and Se6": "1 Al at 2.32 to 2.38 Å and 2 Y at 2.79 to 2.83 Å"}, "shortest_distances_of_other_pairs_Å": {"Y–Al": 3.43, "Y–Y": 3.84, "Al–Al": 3.89}, "lowest_mixture_of_other_formulas": [{"formula": "Y2Se3", "space_group": "Fddd", "share_of_atoms": 0.5, "formation_energy_eV_per_atom": -2.192, "structure_is_from": "the Materials Project"}, {"formula": "Al2Se3", "space_group": "Pnma", "share_of_atoms": 0.5, "formation_energy_eV_per_atom": -0.996, "structure_is_by_analogy": true}], "energy_above_that_mixture_meV_per_atom": 25}, "notes_on_the_results": {"notes": ["DFT reaches this structure both by itself and after a learned potential has taken the relaxation's first steps. No distortion of lower symmetry was looked for, except any that an order of spins or orbitals brings, so the crystal may be unstable against one.", "Through its 7 Se, Y1 shares faces with 3 Y, edges with 2 Al, and corners with 2 Y and 4 Al. Through its 6 Se, Y2 shares a face with 1 Y, edges with 2 Y and 2 Al, and corners with 2 Y (Y–Se–Y 144°) and 2 Al. Through its 4 Se, Al1 shares edges with 2 Y, and corners with 2 Y and 3 Al (Al–Se–Al 107°). Through its 4 Se, Al2 shares edges with 2 Y, and corners with 4 Y and 3 Al (Al–Se–Al 107°).", "The Al₂Se₃ in the mixture lies 5 meV per atom below a measured form, which is in space group Cc (COD 2310488).", "No moments survive from a start with parallel spins.", "The band gap is indirect, from a point near k = (0, 0.15, 0) to Γ. At their nearest, the two edges' k-points lie 0.24 Å⁻¹ apart. The least direct gap lies at Γ. Here k is in the reciprocal axes of the conventional cell."]}, "run_times": {"relaxation_and_ground_state": ["The learned potential PET-MAD, first guess at the structure, which DFT may not use (10 atoms): 11 s on 4 vCPUs (AMD EPYC).", "r²SCAN+rVV10 single point, 2 runs (10 atoms, 36 k-points, spin-polarised): 19 to 23 s each on 4 vCPUs (AMD EPYC).", "r²SCAN+rVV10 single point (10 atoms, 140 k-points): 7 s on 16 vCPUs (AMD EPYC).", "r²SCAN+rVV10 relaxation (10 atoms, 36 k-points, 6 steps): 9 s on 16 vCPUs (AMD EPYC).", "r²SCAN+rVV10 relaxation (10 atoms, 24 k-points, 6 steps): 22 s on 4 vCPUs (AMD EPYC).", "r²SCAN+rVV10 single point with band energies (10 atoms, 36 k-points, bands at 92 k-points): 11 s on 16 vCPUs (AMD EPYC).", "r²SCAN+rVV10 single point with band energies, 2 runs (10 atoms, 36 k-points): 14 s (bands at 10 k-points) and 19 s (bands at 42 k-points) on 4 vCPUs (AMD EPYC).", "Together these used 14 vCPU-minutes."]}}